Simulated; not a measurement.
{"series": "dissociative adsorption, as the crystal changes (reaction: PH₃(g) → PH₂* + H*; face: (001)-2×1; cover of the other sites: none; strain: that of growth on Si; at the two atoms of one dimer (bare Ge and bare Ge))", "what_changes": "the crystal", "about": "These values are gathered from the members' own records, and the series may have further members that aren't given here. A pair of members is compared in the methods that have both. The methods disagree on it if two put it in opposite orders, each by more than any stated margin, and it's otherwise too close to tell if one is within that margin. Signs are counted likewise. A percentage is null where the mean size is within the margin. Agreement between methods doesn't show that they're right.", "quantities": [{"quantity": "the barrier from the lowest earlier minimum on the surface to the saddle, in eV", "methods_and_checks": ["Plane-wave PAW DFT on slabs in the DFT code, with no zero-point terms. A learned potential proposed the structures, r²SCAN+rVV10 converged them, and any other method is a single point on those. This sort of step missed our check against measurements. Against 3 measured activation energies of hydrides' and HCl's sticking on Si(001) and Ge(001), with zero-point terms added and the lowest of our mechanisms for each, r²SCAN+rVV10 was off by 0.33 eV on average (98% of their mean size), and too low in each. On the same structures the error was 0.26 eV (77%) in HSE06-D3(BJ), 0.21 eV (62%) in rev-vdW-DF2, 0.19 eV (57%) in RPBE. An apparent activation energy of sticking is only a rough measure of the saddle's energy from the gas. RPBE has no dispersion term, so can put a state that dispersion binds, as it does a large adsorbed molecule, far too high. The methods' agreement is therefore also counted without it."], "members": [{"member": "Si", "note": "Its own record lists a doubt.", "r²SCAN+rVV10": 1.06, "HSE06-D3(BJ)": 1.19, "rev-vdW-DF2": 1.1, "RPBE": 1.1}, {"member": "Si₀.₅Ge₀.₅", "note": "Its own record lists a doubt.", "r²SCAN+rVV10": 1.21, "HSE06-D3(BJ)": 1.36, "rev-vdW-DF2": 1.25, "RPBE": 1.22}, {"member": "Si₀.₇₅Ge₀.₂₅", "note": "Its own record lists a doubt.", "r²SCAN+rVV10": 1.1, "HSE06-D3(BJ)": 1.24, "rev-vdW-DF2": 1.13, "RPBE": 1.11}], "agreement": {"margin": 0.03, "all methods but RPBE": {"on_each_member's_sign": {"agree": 3, "disagree": 0}, "on_each_pair's_order": {"agree": 2, "disagree": 0, "too_close_to_tell": 1}}, "all methods": {"on_each_member's_sign": {"agree": 3, "disagree": 0}, "on_each_pair's_order": {"agree": 2, "disagree": 0, "too_close_to_tell": 1}}, "HSE06-D3(BJ) against r²SCAN+rVV10": {"on_each_member's_sign": {"agree": 3, "disagree": 0}, "on_each_pair's_order": {"agree": 3, "disagree": 0}, "mean_difference": 0.14, "mean_absolute_difference_as_percent_of_the_mean_size": 12.5, "mean_absolute_difference_in_changes_between_members_as_percent_of_their_mean_size": 13.3}, "rev-vdW-DF2 against r²SCAN+rVV10": {"on_each_member's_sign": {"agree": 3, "disagree": 0}, "on_each_pair's_order": {"agree": 2, "disagree": 0, "too_close_to_tell": 1}, "mean_difference": 0.0367, "mean_absolute_difference_as_percent_of_the_mean_size": 3.3, "mean_absolute_difference_in_changes_between_members_as_percent_of_their_mean_size": 6.7}, "RPBE against r²SCAN+rVV10": {"on_each_member's_sign": {"agree": 3, "disagree": 0}, "on_each_pair's_order": {"agree": 2, "disagree": 0, "too_close_to_tell": 1}, "mean_difference": 0.02, "mean_absolute_difference_as_percent_of_the_mean_size": 1.8, "mean_absolute_difference_in_changes_between_members_as_percent_of_their_mean_size": 20.0}}}, {"quantity": "the largest rise on the whole way from the reactants to the products, any desorption included, in eV", "methods_and_checks": ["Plane-wave PAW DFT on slabs in the DFT code, with no zero-point terms. A learned potential proposed the structures, r²SCAN+rVV10 converged them, and any other method is a single point on those. This sort of step missed our check against measurements. Against 3 measured activation energies of hydrides' and HCl's sticking on Si(001) and Ge(001), with zero-point terms added and the lowest of our mechanisms for each, r²SCAN+rVV10 was off by 0.33 eV on average (98% of their mean size), and too low in each. On the same structures the error was 0.26 eV (77%) in HSE06-D3(BJ), 0.21 eV (62%) in rev-vdW-DF2, 0.19 eV (57%) in RPBE. An apparent activation energy of sticking is only a rough measure of the saddle's energy from the gas. RPBE has no dispersion term, so can put a state that dispersion binds, as it does a large adsorbed molecule, far too high. The methods' agreement is therefore also counted without it."], "members": [{"member": "Si", "note": "Its own record lists a doubt.", "r²SCAN+rVV10": 1.06, "HSE06-D3(BJ)": 1.19, "rev-vdW-DF2": 1.1, "RPBE": 1.1}, {"member": "Si₀.₅Ge₀.₅", "note": "Its own record lists a doubt.", "r²SCAN+rVV10": 1.21, "HSE06-D3(BJ)": 1.36, "rev-vdW-DF2": 1.25, "RPBE": 1.22}, {"member": "Si₀.₇₅Ge₀.₂₅", "note": "Its own record lists a doubt.", "r²SCAN+rVV10": 1.1, "HSE06-D3(BJ)": 1.24, "rev-vdW-DF2": 1.13, "RPBE": 1.11}], "agreement": {"margin": 0.03, "all methods but RPBE": {"on_each_member's_sign": {"agree": 3, "disagree": 0}, "on_each_pair's_order": {"agree": 2, "disagree": 0, "too_close_to_tell": 1}}, "all methods": {"on_each_member's_sign": {"agree": 3, "disagree": 0}, "on_each_pair's_order": {"agree": 2, "disagree": 0, "too_close_to_tell": 1}}, "HSE06-D3(BJ) against r²SCAN+rVV10": {"on_each_member's_sign": {"agree": 3, "disagree": 0}, "on_each_pair's_order": {"agree": 3, "disagree": 0}, "mean_difference": 0.14, "mean_absolute_difference_as_percent_of_the_mean_size": 12.5, "mean_absolute_difference_in_changes_between_members_as_percent_of_their_mean_size": 13.3}, "rev-vdW-DF2 against r²SCAN+rVV10": {"on_each_member's_sign": {"agree": 3, "disagree": 0}, "on_each_pair's_order": {"agree": 2, "disagree": 0, "too_close_to_tell": 1}, "mean_difference": 0.0367, "mean_absolute_difference_as_percent_of_the_mean_size": 3.3, "mean_absolute_difference_in_changes_between_members_as_percent_of_their_mean_size": 6.7}, "RPBE against r²SCAN+rVV10": {"on_each_member's_sign": {"agree": 3, "disagree": 0}, "on_each_pair's_order": {"agree": 2, "disagree": 0, "too_close_to_tell": 1}, "mean_difference": 0.02, "mean_absolute_difference_as_percent_of_the_mean_size": 1.8, "mean_absolute_difference_in_changes_between_members_as_percent_of_their_mean_size": 20.0}}}, {"quantity": "the saddle's energy from the gas, in eV", "methods_and_checks": ["Plane-wave PAW DFT on slabs in the DFT code, with no zero-point terms. A learned potential proposed the structures, r²SCAN+rVV10 converged them, and any other method is a single point on those. This sort of step missed our check against measurements. Against 3 measured activation energies of hydrides' and HCl's sticking on Si(001) and Ge(001), with zero-point terms added and the lowest of our mechanisms for each, r²SCAN+rVV10 was off by 0.33 eV on average (98% of their mean size), and too low in each. On the same structures the error was 0.26 eV (77%) in HSE06-D3(BJ), 0.21 eV (62%) in rev-vdW-DF2, 0.19 eV (57%) in RPBE. An apparent activation energy of sticking is only a rough measure of the saddle's energy from the gas. RPBE has no dispersion term, so can put a state that dispersion binds, as it does a large adsorbed molecule, far too high. The methods' agreement is therefore also counted without it."], "members": [{"member": "Si", "note": "Its own record lists a doubt.", "r²SCAN+rVV10": -0.24, "HSE06-D3(BJ)": -0.22, "rev-vdW-DF2": -0.03, "RPBE": 0.4}, {"member": "Si₀.₅Ge₀.₅", "note": "Its own record lists a doubt.", "r²SCAN+rVV10": -0.13, "HSE06-D3(BJ)": -0.11, "rev-vdW-DF2": 0.11, "RPBE": 0.54}, {"member": "Si₀.₇₅Ge₀.₂₅", "note": "Its own record lists a doubt.", "r²SCAN+rVV10": -0.18, "HSE06-D3(BJ)": -0.17, "rev-vdW-DF2": 0.03, "RPBE": 0.46}], "agreement": {"margin": 0.03, "all methods but RPBE": {"on_each_member's_sign": {"agree": 0, "disagree": 1, "too_close_to_tell": 2}, "on_each_pair's_order": {"agree": 3, "disagree": 0}}, "all methods": {"on_each_member's_sign": {"agree": 0, "disagree": 3}, "on_each_pair's_order": {"agree": 3, "disagree": 0}}, "HSE06-D3(BJ) against r²SCAN+rVV10": {"on_each_member's_sign": {"agree": 3, "disagree": 0}, "on_each_pair's_order": {"agree": 3, "disagree": 0}, "mean_difference": 0.0167, "mean_absolute_difference_as_percent_of_the_mean_size": 9.1, "mean_absolute_difference_in_changes_between_members_as_percent_of_their_mean_size": 9.1}, "rev-vdW-DF2 against r²SCAN+rVV10": {"on_each_member's_sign": {"agree": 0, "disagree": 1, "too_close_to_tell": 2}, "on_each_pair's_order": {"agree": 3, "disagree": 0}, "mean_difference": 0.22, "mean_absolute_difference_as_percent_of_the_mean_size": 120.0, "mean_absolute_difference_in_changes_between_members_as_percent_of_their_mean_size": 27.3}, "RPBE against r²SCAN+rVV10": {"on_each_member's_sign": {"agree": 0, "disagree": 3}, "on_each_pair's_order": {"agree": 3, "disagree": 0}, "mean_difference": 0.65, "mean_absolute_difference_as_percent_of_the_mean_size": 354.5, "mean_absolute_difference_in_changes_between_members_as_percent_of_their_mean_size": 27.3}}}, {"quantity": "the adsorption energy, in eV", "methods_and_checks": ["Plane-wave PAW DFT on slabs in the DFT code, with no zero-point terms. A learned potential proposed the structures, r²SCAN+rVV10 converged them, and any other method is a single point on those. This sort of step missed our check against measurements. Against 3 measured activation energies of hydrides' and HCl's sticking on Si(001) and Ge(001), with zero-point terms added and the lowest of our mechanisms for each, r²SCAN+rVV10 was off by 0.33 eV on average (98% of their mean size), and too low in each. On the same structures the error was 0.26 eV (77%) in HSE06-D3(BJ), 0.21 eV (62%) in rev-vdW-DF2, 0.19 eV (57%) in RPBE. An apparent activation energy of sticking is only a rough measure of the saddle's energy from the gas. RPBE has no dispersion term, so can put a state that dispersion binds, as it does a large adsorbed molecule, far too high. The methods' agreement is therefore also counted without it."], "members": [{"member": "Si", "note": "Its own record lists a doubt.", "r²SCAN+rVV10": -1.29, "HSE06-D3(BJ)": -1.42, "rev-vdW-DF2": -1.13, "RPBE": -0.7}, {"member": "Si₀.₅Ge₀.₅", "note": "Its own record lists a doubt.", "r²SCAN+rVV10": -1.34, "HSE06-D3(BJ)": -1.47, "rev-vdW-DF2": -1.15, "RPBE": -0.68}, {"member": "Si₀.₇₅Ge₀.₂₅", "note": "Its own record lists a doubt.", "r²SCAN+rVV10": -1.28, "HSE06-D3(BJ)": -1.41, "rev-vdW-DF2": -1.1, "RPBE": -0.65}], "agreement": {"margin": 0.03, "all methods but RPBE": {"on_each_member's_sign": {"agree": 3, "disagree": 0}, "on_each_pair's_order": {"agree": 1, "disagree": 0, "too_close_to_tell": 2}}, "all methods": {"on_each_member's_sign": {"agree": 3, "disagree": 0}, "on_each_pair's_order": {"agree": 0, "disagree": 0, "too_close_to_tell": 3}}, "HSE06-D3(BJ) against r²SCAN+rVV10": {"on_each_member's_sign": {"agree": 3, "disagree": 0}, "on_each_pair's_order": {"agree": 2, "disagree": 0, "too_close_to_tell": 1}, "mean_difference": -0.13, "mean_absolute_difference_as_percent_of_the_mean_size": 10.0, "mean_absolute_difference_in_changes_between_members_as_percent_of_their_mean_size": 0.0}, "rev-vdW-DF2 against r²SCAN+rVV10": {"on_each_member's_sign": {"agree": 3, "disagree": 0}, "on_each_pair's_order": {"agree": 1, "disagree": 0, "too_close_to_tell": 2}, "mean_difference": 0.177, "mean_absolute_difference_as_percent_of_the_mean_size": 13.6, "mean_absolute_difference_in_changes_between_members_as_percent_of_their_mean_size": 50.0}, "RPBE against r²SCAN+rVV10": {"on_each_member's_sign": {"agree": 3, "disagree": 0}, "on_each_pair's_order": {"agree": 0, "disagree": 0, "too_close_to_tell": 3}, "mean_difference": 0.627, "mean_absolute_difference_as_percent_of_the_mean_size": 48.1, "mean_absolute_difference_in_changes_between_members_as_percent_of_their_mean_size": 116.7}}}, {"quantity": "the reaction energy, in eV", "methods_and_checks": ["Plane-wave PAW DFT on slabs in the DFT code, with no zero-point terms. A learned potential proposed the structures, r²SCAN+rVV10 converged them, and any other method is a single point on those. This sort of step missed our check against measurements. Against 3 measured activation energies of hydrides' and HCl's sticking on Si(001) and Ge(001), with zero-point terms added and the lowest of our mechanisms for each, r²SCAN+rVV10 was off by 0.33 eV on average (98% of their mean size), and too low in each. On the same structures the error was 0.26 eV (77%) in HSE06-D3(BJ), 0.21 eV (62%) in rev-vdW-DF2, 0.19 eV (57%) in RPBE. An apparent activation energy of sticking is only a rough measure of the saddle's energy from the gas. RPBE has no dispersion term, so can put a state that dispersion binds, as it does a large adsorbed molecule, far too high. The methods' agreement is therefore also counted without it."], "members": [{"member": "Si", "note": "Its own record lists a doubt.", "r²SCAN+rVV10": -1.66, "HSE06-D3(BJ)": -1.72, "rev-vdW-DF2": -1.34, "RPBE": -0.93}, {"member": "Si₀.₅Ge₀.₅", "note": "Its own record lists a doubt.", "r²SCAN+rVV10": -1.56, "HSE06-D3(BJ)": -1.61, "rev-vdW-DF2": -1.2, "RPBE": -0.8}, {"member": "Si₀.₇₅Ge₀.₂₅", "note": "Its own record lists a doubt.", "r²SCAN+rVV10": -1.61, "HSE06-D3(BJ)": -1.67, "rev-vdW-DF2": -1.28, "RPBE": -0.88}], "agreement": {"margin": 0.03, "all methods but RPBE": {"on_each_member's_sign": {"agree": 3, "disagree": 0}, "on_each_pair's_order": {"agree": 3, "disagree": 0}}, "all methods": {"on_each_member's_sign": {"agree": 3, "disagree": 0}, "on_each_pair's_order": {"agree": 3, "disagree": 0}}, "HSE06-D3(BJ) against r²SCAN+rVV10": {"on_each_member's_sign": {"agree": 3, "disagree": 0}, "on_each_pair's_order": {"agree": 3, "disagree": 0}, "mean_difference": -0.0567, "mean_absolute_difference_as_percent_of_the_mean_size": 3.5, "mean_absolute_difference_in_changes_between_members_as_percent_of_their_mean_size": 10.0}, "rev-vdW-DF2 against r²SCAN+rVV10": {"on_each_member's_sign": {"agree": 3, "disagree": 0}, "on_each_pair's_order": {"agree": 3, "disagree": 0}, "mean_difference": 0.337, "mean_absolute_difference_as_percent_of_the_mean_size": 20.9, "mean_absolute_difference_in_changes_between_members_as_percent_of_their_mean_size": 40.0}, "RPBE against r²SCAN+rVV10": {"on_each_member's_sign": {"agree": 3, "disagree": 0}, "on_each_pair's_order": {"agree": 3, "disagree": 0}, "mean_difference": 0.74, "mean_absolute_difference_as_percent_of_the_mean_size": 46.0, "mean_absolute_difference_in_changes_between_members_as_percent_of_their_mean_size": 30.0}}}]}